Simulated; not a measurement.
{"formula": "CaMgF4", "space_group": "Cmc2_1", "property": "electric field gradients and quadrupole couplings", "method": {"name": "r²SCAN", "program": "dft", "known_error": "In our tests on 74 crystals, 83 quadrupole couplings of various elements lay typically 10% from the measured ones, and within 25% four times in five, though small ones can be far off."}, "notes": ["The gradients are for atoms at rest. Vzz is the tensor's principal value of largest size. A coupling is the size of eQVzz/h, for the isotope's tabulated quadrupole moment Q (Stone, IAEA, INDC(NDS)-0833, 2021). A site's number counts its element's sites in the structure's order.", "The remaining notes are on the crystal's structure and ground state.", "The gap of a halide in r²SCAN is typically 25 to 35% too narrow, by our tests."], "caution": "Some of these results are doubtful; see the notes after them.", "values": {"sites": {"Ca": {"Vzz_1e21_V_per_m2": 4.09, "asymmetry": 0.07, "isotope": "43Ca", "quadrupole_coupling_size_MHz": 4.03, "highest_NQR_line_MHz": 0.863}, "Mg": {"Vzz_1e21_V_per_m2": -0.57, "asymmetry": 0.58, "Vzz_axis": "along a (towards a neighbouring F)", "isotope": "25Mg", "quadrupole_coupling_size_MHz": 2.75, "highest_NQR_line_MHz": 0.779}, "F1": {"Vzz_1e21_V_per_m2": -3.26, "asymmetry": 0.85}, "F2": {"Vzz_1e21_V_per_m2": -0.37, "asymmetry": 0.75}, "F3": {"Vzz_1e21_V_per_m2": -1.66, "asymmetry": 0.95}, "F4": {"Vzz_1e21_V_per_m2": 2.52, "asymmetry": 0.16}}}, "structure": {"cell": {"a": 3.823, "b": 14.432, "c": 5.364}, "sites": [["Ca", "4a", 0, 0.1698, 0], ["Mg", "4a", 0, 0.4156, 0.0614], ["F", "4a", 0, 0.0952, 0.594], ["F", "4a", 0, 0.2946, 0.2629], ["F", "4a", 0, 0.3354, 0.7653], ["F", "4a", 0, 0.4637, 0.4089]], "relaxed_in": "r²SCAN", "starting_structure": "a calculated one from the Alexandria database"}, "ground_state": {"method": "r²SCAN", "program": "dft", "energy_above_hull_meV_per_atom": 63, "magnetic_order": "none"}, "notes_on_the_results": {"notes": ["Where the asymmetry is near 1, Vzz's sign and axis say little.", "The remaining notes are on the crystal's structure and ground state.", "The crystal's relaxation began in space group Cm with 12 atoms in the primitive cell, and ended within 0.03 Å of the higher symmetry of space group Cmc2_1.", "Another structure of this formula, one from Alexandria in space group C2/c, lies 26 meV per atom below the crystal."]}, "run_times": {"this_property": ["r²SCAN single point with electric field gradients (12 atoms, 288 k-points): 27 s on 4 vCPUs (AMD EPYC)."]}}